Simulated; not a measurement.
{"formula": "NpTiCl6", "space_group": "C2/m", "property": "band gap", "method": {"name": "HSE06, without phonons or spin–orbit coupling", "program": "dft", "known_error": "We have no test on such magnets, and in our tests on four magnetic dioxides of actinides HSE06 missed the measured gap by 0.3 eV on average."}, "notes": ["The least direct gap is taken within one spin.", "HSE06 can hold up moments and open a false gap in a compound that is really a metal, as many with one d electron or a mixed valence are.", "Spin–orbit coupling, which is left out, splits a partly filled f shell, and may change this gap markedly.", "Coordinates of k are in the reciprocal axes of the conventional cell.", "The remaining notes are on the crystal's structure and ground state.", "A partly filled 5f shell has several states in r²SCAN, and a calculation can end in one that is up to 0.1 eV per atom above the lowest, with another gap and another ranking of the magnetic orders.", "The ground state's moments on neptunium are the spins alone, without the orbital moments that spin–orbit coupling brings. The real moments on neptunium, and their order, may be quite different, or they may vanish.", "r²SCAN puts the filled 5f levels of neptunium too high and the empty ones too low, so the real gap may be much wider than r²SCAN's, as it was by 1.5 to 2 eV in our tests of three dioxides.", "r²SCAN+U+rVV10 can choose the wrong magnetic order, or give one to a crystal that really has none."], "caution": "The crystal's structure or ground state is in some doubt; see the notes after the results.", "structure": {"cell": {"a": 6.489, "b": 10.723, "c": 6.36, "beta": 106.51}, "sites": [["Np", "2a", 0, 0, 0], ["Ti", "2d", 0, 0.5, 0.5], ["Cl", "4i", 0.2496, 0, 0.7251], ["Cl", "8j", 0.2119, 0.3389, 0.7344]], "relaxed_in": "r²SCAN+U+rVV10 (U = 1.4 eV on Ti)", "starting_structure": "a calculated one from the Alexandria database"}, "values": {"band_gap_eV": 2.06, "gap_type": "indirect", "valence_top_at": "Γ", "conduction_bottom_at": "zone-boundary point k = (0, 1, 0)", "least_direct_gap_eV": 2.14, "least_direct_gap_at": "zone-boundary point k = (0, 1, 0)", "band_gap_with_spin_orbit_eV": null, "sizes_of_the_largest_moments_within_atomic_spheres_μB": {"Np": 3.67, "Ti": 0.85}}, "ground_state": {"method": "r²SCAN+U+rVV10", "program": "dft", "energy_above_hull_meV_per_atom": 93, "band_gap_eV": 0.74, "band_gap_with_spin_orbit_eV": 0.51, "magnetic_order": "ferromagnetic", "kind_of_order_is_decided_in_this_method": false}, "notes_on_the_results": {"notes": ["Both edges belong to the majority spin.", "HSE06 with spin–orbit coupling isn't set up here for magnets. The change that the coupling makes in r²SCAN+U+rVV10 would leave a gap of 1.83 eV, but what it does to this partly filled shell there needn't hold in HSE06.", "The remaining notes are on the crystal's structure and ground state.", "The magnetic order is undecided, since the lowest states are too close to rank with confidence.", "The gap depends on the order: in r²SCAN+U+rVV10 and on the same k-points, another state, with opposed spins and no net moment, has a gap that is 0.08 eV wider."]}, "run_times": {"this_property": ["HSE06 single point with band energies, 2 runs (8 atoms, 30 k-points, bands at 6 k-points, spin-polarised): 2.1 to 3.6 min each on 16 vCPUs (Intel Xeon).", "PBEsol+U single point, 2 runs (8 atoms, 18 k-points, spin-polarised): 12 to 25 s each on 4 vCPUs (Intel Xeon).", "PBEsol+U search for the lowest filling of the orbitals (8 atoms, 18 k-points, spin-polarised, light settings): 78 s on 4 vCPUs (Intel Xeon).", "Together these used 99 vCPU-minutes."]}}